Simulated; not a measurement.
{"formula": "CdMnIn2Cl6", "space_group": "R-3", "property": "relaxed structure and formation energy", "method": {"name": "r²SCAN+U+rVV10 (U = 1.7 eV on Mn)", "program": "dft", "known_error": "On oxides and halides with a U in our tests, it missed measured formation enthalpies by 0.03 eV per atom and volumes by 2% on average. Its competing phases and elements may have used any of our builds. Put on one zero, their energies agreed within 0.13 meV per atom in nine of ten, but about one magnetic run in fifty ended in another state."}, "notes": ["A learned potential took the relaxation's first steps, and DFT finished it. No distortion of lower symmetry was looked for, except any that an order of spins or orbitals brings, so the crystal may be unstable against one.", "The hull is built from a list of measured and predicted phases of these elements, in the same method. Most of those were relaxed by a learned potential and then loosely by DFT, which in a few left the potential's cell as it was.", "The energies of the metals with a U, and of O₂, F₂ and Cl₂, each have a shift that is fitted to measured formation enthalpies.", "The formation energy is relative to hcp Cd, Mn's fitted energy, fcc In and Cl₂'s fitted energy.", "Our list of phases has no other structure of this formula, so none was compared.", "Its gap is called direct or indirect in the zone of the magnetic cell, which is twice as large as the crystal's primitive cell and folds its bands.", "In our tests on five chlorides and bromides, the gap in r²SCAN with a U was up to 1.5 eV too narrow.", "r²SCAN+U+rVV10 can choose the wrong magnetic order, or give one to a crystal that really has none."], "values": {"formation_energy_eV_per_atom": -1.257, "energy_above_hull_meV_per_atom": 31, "band_gap_eV": 2.99, "gap_is_direct": false, "least_direct_gap_eV": 3.03, "density_g_per_cm3": 3.94, "volume_Å3_per_atom": 25.71, "magnetic_order": "antiferromagnetic", "kind_of_order_is_decided_in_this_method": true, "net_moment_μB_per_formula_unit": 0.0, "dimensions_of_bonding": 3, "is_polar": false, "nearest_neighbours_Å": {"Mn–Cl": 2.51, "Cd–Cl": 2.61, "In–Cl": 3.17}, "neighbours": {"Cd": "6 Cl at 2.61 Å [CdCl₆ octahedron]", "Mn": "6 Cl at 2.51 Å [MnCl₆ octahedron]", "In": "9 Cl (3 at 3.17, 3 at 3.49 and 3 at 3.64 Å) [3 more Cl at 4.04 Å]", "Cl": "1 Mn at 2.51 Å, 1 Cd at 2.61 Å (Mn–Cl–Cd 160°) and 3 In (1 at 3.17, 1 at 3.49 and 1 at 3.64 Å)"}, "lowest_mixture_of_other_formulas": [{"formula": "CdInCl3", "space_group": "Pnma", "share_of_atoms": 0.5, "formation_energy_eV_per_atom": -1.203, "structure_is_by_analogy": true}, {"formula": "MnInCl3", "space_group": "Pnma", "share_of_atoms": 0.5, "formation_energy_eV_per_atom": -1.373, "structure_is_by_analogy": true}], "energy_above_that_mixture_meV_per_atom": 31}, "structure": {"cell": {"a": 7.2, "c": 17.179}, "sites": [["Cd", "3a", 0, 0, 0], ["Mn", "3b", 0, 0, 0.5], ["In", "6c", 0, 0, 0.2538], ["Cl", "18f", 0.0083, 0.4437, 0.2496]], "relaxed_in": "r²SCAN+U+rVV10 (U = 1.7 eV on Mn)", "before_relaxation": {"source": "a calculated one from the Alexandria database", "space_group": "R-3", "cell": {"a": 7.301, "c": 17.443}, "sites": [["Cd", "3a", 0, 0, 0], ["Mn", "3b", 0, 0, 0.5], ["In", "6c", 0, 0, 0.2604], ["Cl", "18f", 0.0123, 0.4452, 0.2496]]}}, "notes_on_the_results": {"notes": ["Through its 6 Cl, Cd shares faces with 2 In, edges with 6 In, and corners with 6 Mn. Through its 6 Cl, Mn shares faces with 2 In, edges with 6 In, and corners with 6 Cd. Through its 9 Cl, In shares faces with 1 Cd and 1 Mn, edges with 3 Cd, 3 Mn and 6 In, and corners with 6 In.", "Occupations of the d shells' natural orbitals, out of 1 for each spin, with U = 1.7 eV on Mn: Mn, majority 1.00 × 3, 0.99 × 2 and minority 0.09 × 2, 0.03 × 3."]}, "run_times": {"relaxation_and_ground_state": ["The learned potential PET-OMat, first guess at the structure, which DFT may not use (10 atoms): 9 s on 4 vCPUs (AMD EPYC).", "r²SCAN+U+rVV10 single point, 3 runs (10 atoms, spin-polarised): from 12 s (50 k-points) to 19 s (4×4×4 k-mesh, light settings) on 4 vCPUs (Intel Xeon), summing to 43 s.", "r²SCAN+U+rVV10 single point, 3 runs (20 atoms, spin-polarised, light settings): from 10 s (25 k-points) to 22 s (32 k-points) on 16 vCPUs (Intel Xeon), summing to 51 s.", "r²SCAN+U+rVV10 relaxation, 4 runs (spin-polarised): from 10 s (10 atoms, 50 k-points, 7 steps) to 85 s (20 atoms, 108 k-points, 3 steps) on 16 vCPUs (Intel Xeon), summing to 2.1 min.", "r²SCAN+U+rVV10 single point with band energies, 3 runs (20 atoms, 108 k-points, spin-polarised): from 42 s (bands at 36 k-points) to 49 s (bands at 15 k-points) on 16 vCPUs (Intel Xeon), summing to 2.2 min.", "Together these used 86 vCPU-minutes."]}}